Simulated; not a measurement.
{"series": "Exchange of hydroxide, oxide or water for C₂H₅NO₂, to give Nb(V) with 1 × glycinate, at a net charge of q", "what_changes": "the net charge q, by protons", "about": "These values are gathered from the members' own records, and the series may have further members that aren't given here. A pair of members is compared in the methods that have both. The methods disagree on it if two put it in opposite orders, each by more than any stated margin, and it's otherwise too close to tell if one is within that margin. Signs are counted likewise. A percentage is null where the mean size is within the margin. Agreement between methods doesn't show that they're right.", "quantities": [{"quantity": "log₁₀ K of exchange, with 12 outer waters", "methods_and_checks": ["Single points in def2-TZVPD and SMD water, with any CCSD(T) in a local approximation (DLPNO) and near its basis limit, on B3LYP-D4's structures and vibrations of the lowest forms that a learned potential proposed, at 25 °C. Any CCSD(T) has ωB97M-V's outer waters. All methods share their arrangements, which scatter by about 6 kJ/mol a solute, so small differences between members may be chance. We found too few measured constants of this sort to check it. As a rough guide, this is the check of our binding constants. Against 553 binding constants that were measured, or follow from measured constants, ωB97M-V's values with 12 outer waters were 2.5 powers of ten off on average (50% of their mean size), with a mean error of +1.8.", "The local approximation can err more for a metal's oxo ions than for other species. On seven such reactions it was within 0.04 eV of canonical CCSD(T) for four, and off by 1.0, 2.2 and 2.3 powers of ten for the rest, the last being for HMnO₄'s pKa with no outer waters, which it puts at −2.0 against the canonical −4.3 (about 50% off)."], "members": [{"member": "q = 0", "note": "[NbO(OH)₃(H₂O)₂] + C₂H₅NO₂ ⇌ [NbO(C₂H₄NO₂)(OH)₂(H₂O)] + 2 H₂O.", "ωB97M-V": 1.1, "PBE0-D3(BJ)": 2.3, "r²SCAN-D4": -0.4, "CCSD(T)": 1.5}, {"member": "q = −1", "note": "[NbO(OH)₄(H₂O)]⁻ + C₂H₅NO₂ ⇌ [NbO(C₂H₄NO₂)(OH)₃]⁻ + 2 H₂O.", "ωB97M-V": 2.6, "PBE0-D3(BJ)": 3.4, "r²SCAN-D4": 1.1, "CCSD(T)": 3.1}], "agreement": {"margin": 0.5, "all methods": {"on_each_member's_sign": {"agree": 1, "disagree": 0, "too_close_to_tell": 1}, "on_each_pair's_order": {"agree": 1, "disagree": 0}}, "PBE0-D3(BJ) against ωB97M-V": {"on_each_member's_sign": {"agree": 2, "disagree": 0}, "on_each_pair's_order": {"agree": 1, "disagree": 0}, "mean_difference": 1.0, "mean_absolute_difference_as_percent_of_the_mean_size": 54.1, "mean_absolute_difference_in_changes_between_members_as_percent_of_their_mean_size": 26.7}, "r²SCAN-D4 against ωB97M-V": {"on_each_member's_sign": {"agree": 1, "disagree": 0, "too_close_to_tell": 1}, "on_each_pair's_order": {"agree": 1, "disagree": 0}, "mean_difference": -1.5, "mean_absolute_difference_as_percent_of_the_mean_size": 81.1, "mean_absolute_difference_in_changes_between_members_as_percent_of_their_mean_size": 0.0}, "CCSD(T) against ωB97M-V": {"on_each_member's_sign": {"agree": 2, "disagree": 0}, "on_each_pair's_order": {"agree": 1, "disagree": 0}, "mean_difference": 0.45, "mean_absolute_difference_as_percent_of_the_mean_size": 24.3, "mean_absolute_difference_in_changes_between_members_as_percent_of_their_mean_size": 6.7}}}, {"quantity": "log₁₀ K of exchange, with no outer waters", "methods_and_checks": ["Single points in def2-TZVPD and SMD water, with any CCSD(T) in a local approximation (DLPNO) and near its basis limit, on B3LYP-D4's structures and vibrations of the lowest forms that a learned potential proposed, at 25 °C. Each species' form was chosen by ωB97M-V, allowing for outer waters, and so needn't be its lowest without them, or in another method. We found too few measured constants of this sort to check it. As a rough guide, this is the check of our binding constants. Against 553 binding constants that were measured, or follow from measured constants, ωB97M-V's values with no outer waters were 9.3 powers of ten off on average (185% of their mean size), with a mean error of +9.3.", "The local approximation can err more for a metal's oxo ions than for other species. On seven such reactions it was within 0.04 eV of canonical CCSD(T) for four, and off by 1.0, 2.2 and 2.3 powers of ten for the rest, the last being for HMnO₄'s pKa with no outer waters, which it puts at −2.0 against the canonical −4.3 (about 50% off)."], "members": [{"member": "q = 0", "note": "[NbO(OH)₃(H₂O)₂] + C₂H₅NO₂ ⇌ [NbO(C₂H₄NO₂)(OH)₂(H₂O)] + 2 H₂O.", "ωB97M-V": 7.3, "PBE0-D3(BJ)": 7.4, "r²SCAN-D4": 5.6, "LC-ωPBE-D3(BJ)": 8.0, "CCSD(T)": 7.7}, {"member": "q = −1", "note": "[NbO(OH)₄(H₂O)]⁻ + C₂H₅NO₂ ⇌ [NbO(C₂H₄NO₂)(OH)₃]⁻ + 2 H₂O.", "ωB97M-V": 6.4, "PBE0-D3(BJ)": 6.2, "r²SCAN-D4": 4.7, "LC-ωPBE-D3(BJ)": 7.0, "CCSD(T)": 7.0}], "agreement": {"margin": 0.5, "all methods": {"on_each_member's_sign": {"agree": 2, "disagree": 0}, "on_each_pair's_order": {"agree": 1, "disagree": 0}}, "PBE0-D3(BJ) against ωB97M-V": {"on_each_member's_sign": {"agree": 2, "disagree": 0}, "on_each_pair's_order": {"agree": 1, "disagree": 0}, "mean_difference": -0.05, "mean_absolute_difference_as_percent_of_the_mean_size": 2.2, "mean_absolute_difference_in_changes_between_members_as_percent_of_their_mean_size": 33.3}, "r²SCAN-D4 against ωB97M-V": {"on_each_member's_sign": {"agree": 2, "disagree": 0}, "on_each_pair's_order": {"agree": 1, "disagree": 0}, "mean_difference": -1.7, "mean_absolute_difference_as_percent_of_the_mean_size": 24.8, "mean_absolute_difference_in_changes_between_members_as_percent_of_their_mean_size": 0.0}, "LC-ωPBE-D3(BJ) against ωB97M-V": {"on_each_member's_sign": {"agree": 2, "disagree": 0}, "on_each_pair's_order": {"agree": 1, "disagree": 0}, "mean_difference": 0.65, "mean_absolute_difference_as_percent_of_the_mean_size": 9.5, "mean_absolute_difference_in_changes_between_members_as_percent_of_their_mean_size": 11.1}, "CCSD(T) against ωB97M-V": {"on_each_member's_sign": {"agree": 2, "disagree": 0}, "on_each_pair's_order": {"agree": 1, "disagree": 0}, "mean_difference": 0.5, "mean_absolute_difference_as_percent_of_the_mean_size": 7.3, "mean_absolute_difference_in_changes_between_members_as_percent_of_their_mean_size": 22.2}}}, {"quantity": "the product's shortest bond from the centre to that ligand, in Å", "methods_and_checks": ["B3LYP-D4 in C-PCM water, with no outer waters. Each species' form was chosen by ωB97M-V, allowing for outer waters, and so needn't be its lowest without them, or in another method."], "members": [{"member": "q = 0", "note": "In [NbO(C₂H₄NO₂)(OH)₂(H₂O)].", "B3LYP-D4": 2.099}, {"member": "q = −1", "note": "In [NbO(C₂H₄NO₂)(OH)₃]⁻.", "B3LYP-D4": 2.258}]}]}